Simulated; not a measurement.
{"material": "Two layers of H-MoTe₂, parallel, at +1% biaxial strain", "series": ["Two layers of H-MoTe₂, parallel: the biaxial strain changes"], "method": "Plane-wave PAW DFT in VASP, with static nuclei and a dipole correction, for a free-standing stack. It's relaxed in r²SCAN+rVV10 at 380 eV and 12×12 k-points, and again in each of rev-vdW-DF2, optB86b-vdW and LDA, on that method's own lattice. The lattice is the lone layer's, with the stated strain (positive is tensile). HSE06-D3(BJ) gives single points on the r²SCAN+rVV10 structures, at 350 eV and 9×9 k-points. Levels are generalised Kohn–Sham ones, on the mesh and the lines of symmetry, or for HSE06 on its mesh and at the main method's edges and valleys. Spin–orbit coupling is left out unless it's named, and starts with spin were tried in r²SCAN+rVV10. Each layer's type of structure is assumed, and it may never have been made in that form. The whole upper layer is shifted along the cell's long diagonal, and at each shift only its mean place in the plane is held. Each stacking keeps its symmetry, which in the hollows is threefold. Barriers and stresses are read from a Fourier series through those energies and slopes. Real bilayers switch by moving their walls, so the barrier gives no coercive field. The FFT grids are set by hand, so that compared runs share them, and VASP warns wherever one is under its accurate size.", "definitions": "In the eclipsed stacking the facing anions lie over each other, and the hollow ones are a third and two thirds of the cell's long diagonal from it. A stacking's letters are its planes' sites from the bottom, with capitals for the anions and a space between layers. Two layers are parallel if the sites run the same way from the first plane of each to its second. The binding energy is against the layers alone on the same lattice, per area of one interface, and a spacing is between the facing planes of atoms. The potential's step is the electrostatic potential in the vacuum above less that below, and so is positive where the dipole points up. An electron's vacuum level is that much higher below than above. The polarisation is the dipole per area, which is ε₀ times the step. The moved electrons are those that cross the middle of a gap as the layers are put together.", "known_errors": ["Against measurements, r²SCAN+rVV10's mean absolute error, as a share of their mean, is 16% for the steps of BN's and four dichalcogenides' parallel stacks of 2 to 6 layers (chiefly Wang et al., arXiv:2108.07659, and Cao et al., arXiv:2407.20303; 14 values, mostly too low; 18% in changes between like cases, with 13 of 16 the right way; mark met); 2.8% for a BN bilayer's steps up to 1.7 GPa (arXiv:2609.30491; 5 values, mostly too high; 13% in changes between like cases, with 10 of 10 the right way; mark met); 6% for the splittings at K between the layers of WSe₂ (2 values; 36% in changes between like cases, with 1 of 1 the right way; mark met); 7% for bilayers' shear modes (10 values, mostly too low; 29% in changes between like cases, with 4 of 4 the right way; mark met); 6% for their breathing modes (7 values, mostly too low; 48% in changes between like cases, with 5 of 5 the right way; mark met); 51% for a shear wall's width in WS₂ (Weston et al., arXiv:1911.12664, who don't define it; 1 value, too high; mark missed); 0.3% for hexagonal layers' lattice constants, against their bulk crystals' (11 values, mostly too high; 2.2% in changes between like cases, with 53 of 53 the right way; mark met); 1.6% for the distances between layers' middles, against their bulk crystals' (13 values, mostly too high; 3.4% in changes between like cases, with 67 of 67 the right way; mark met). The marks are our own, and were set beforehand.", "Barriers and binding energies weren't checked against measurements. In an early sample of these bilayers, the bridge's energy differs from the RPA's by 6% (40 cases, and 30% at worst) in r²SCAN+rVV10, and by 77% (40 cases, mostly above, and 124% at worst) in HSE06-D3(BJ). Neither the RPA nor HSE06-D3(BJ) has its own spacings, on which that energy depends steeply.", "The LDA has no long-range dispersion. Its binding energies in an early sample of bilayers differ from r²SCAN+rVV10's by 34% (144 cases, mostly below, and 50% at worst).", "In an early sample, Quantum ESPRESSO differs from VASP by 7% (47 cases, mostly below, and at worst −9.9 against +1.9 mV) in the step, and 11% (56 cases, mostly below, and 18% at worst) in the bridge's energy. Each such percentage is the sum of the differences' sizes over the sum of the values'. A later case can differ by more than the sample's worst.", "A Janus layer's own step differs between the codes through Quantum ESPRESSO's potentials, which were made for PBE. In one MoSSe layer its step is 11% under VASP's with PseudoDojo's and 5% over with SG15's, while harder potentials move VASP's by under 2%.", "Band edges and gaps weren't checked against measurements. These methods' gaps, HSE06's included, are usually under a free layer's quasiparticle gap."], "layers_from_the_bottom": [{"layer": "H-MoTe₂", "structure": "trigonal prismatic (H)", "r²SCAN+rVV10": {"own_lattice_constant_A": 3.536, "strain_percent": 1.0, "size_of_its_own_step_V": 0.0}}], "symmetry": "The two hollow stackings are each other's mirror images, with the same energy and opposite dipoles. So only the first is listed, and the bridge and the eclipsed stacking have no vertical dipole.", "lattice_constant_A": {"r²SCAN+rVV10": 3.572, "rev-vdW-DF2": 3.558, "optB86b-vdW": 3.554, "LDA": 3.499}, "binding_energy_in_the_lower_hollow_meV_per_A2": {"r²SCAN+rVV10": 20.87, "LDA": 13.97}, "stackings": {"first hollow": {"sites": "AbA BcB", "spacing_A": {"r²SCAN+rVV10": 3.541, "rev-vdW-DF2": 3.411, "optB86b-vdW": 3.418, "LDA": 3.298}, "potential's_step_mV": {"r²SCAN+rVV10": -57.2, "rev-vdW-DF2": -63.5, "optB86b-vdW": -61.9, "LDA": -76.3, "HSE06-D3(BJ)": -56.5}, "upward_force_left_on_the_upper_layer_eV_per_A_per_cell": {"HSE06-D3(BJ)": -0.199}, "electrons_moved_up_1e12_per_cm2": {"r²SCAN+rVV10": [1.75]}, "rise_of_the_mean_potential_at_the_atoms_between_the_layers_mV": {"r²SCAN+rVV10": -54.6, "rev-vdW-DF2": -60.3, "rev-vdW-DF2 with spin–orbit coupling": -60.9, "optB86b-vdW": -58.7, "LDA": -71.6, "HSE06": -54.5}, "shear_mode_of_rigid_layers_per_cm": {"r²SCAN+rVV10": 14.8, "optB86b-vdW": 16.4, "LDA": 18.6}, "breathing_mode_of_rigid_layers_per_cm": {"r²SCAN+rVV10": 23.6, "rev-vdW-DF2": 24.8, "optB86b-vdW": 24.6, "LDA": 25.8}, "gap_eV": {"r²SCAN+rVV10": 0.961, "rev-vdW-DF2": 0.883, "rev-vdW-DF2 with spin–orbit coupling": 0.856, "optB86b-vdW": 0.911, "LDA": 0.878, "HSE06": 1.305}, "valence_and_conduction_edges_against_the_vacuum_above_eV": {"r²SCAN+rVV10": [-5.039, -4.078], "rev-vdW-DF2": [-5.016, -4.132], "rev-vdW-DF2 with spin–orbit coupling": [-4.988, -4.133], "optB86b-vdW": [-4.983, -4.072], "LDA": [-4.999, -4.121], "HSE06": [-5.196, -3.891]}, "their_places": {"r²SCAN+rVV10": ["Γ, with 47% and 53% on the layers from the bottom", "K, with 100% and 0% on the layers from the bottom"], "rev-vdW-DF2 with spin–orbit coupling": ["Γ, with 47% and 53% on the layers from the bottom", "K, with 100% and 0% on the layers from the bottom"], "HSE06": ["Γ, with 47% and 53% on the layers from the bottom", "K, with 100% and 0% on the layers from the bottom"]}, "splitting_of_the_top_two_filled_levels_at_K_meV": {"r²SCAN+rVV10": 64.0, "rev-vdW-DF2": 73.0, "rev-vdW-DF2 with spin–orbit coupling": 76.0, "optB86b-vdW": 71.0, "LDA": 91.0, "HSE06": 65.0}}, "bridge": {"sites": "midway between the hollows", "energy_over_the_first_hollow_meV_per_cell": {"r²SCAN+rVV10": 19.44, "LDA": 28.21, "HSE06-D3(BJ)": 44.16}, "spacing_A": {"r²SCAN+rVV10": 3.682, "LDA": 3.488}, "upward_force_left_on_the_upper_layer_eV_per_A_per_cell": {"HSE06-D3(BJ)": -0.179}}, "eclipsed": {"sites": "AbA AbA", "energy_over_the_first_hollow_meV_per_cell": {"r²SCAN+rVV10": 86.51, "LDA": 94.81, "HSE06-D3(BJ)": 187.55}, "spacing_A": {"r²SCAN+rVV10": 4.269, "rev-vdW-DF2": 4.169, "optB86b-vdW": 4.17, "LDA": 4.192}, "upward_force_left_on_the_upper_layer_eV_per_A_per_cell": {"HSE06-D3(BJ)": -0.129}}}, "sliding_between_the_hollows": {"change_in_the_step_from_the_first_to_the_second_mV": {"r²SCAN+rVV10": 114.4, "rev-vdW-DF2": 127.1, "optB86b-vdW": 123.8, "LDA": 152.6, "HSE06-D3(BJ)": 113.0}, "half_the_change_in_polarisation_pC_per_m": {"r²SCAN+rVV10": 0.506, "rev-vdW-DF2": 0.563, "optB86b-vdW": 0.548, "LDA": 0.676, "HSE06-D3(BJ)": 0.5}, "methods_agree_on_that_change's_sign": "yes", "barrier_from_the_lower_hollow_meV_per_cell": {"r²SCAN+rVV10": 19.44, "LDA": 28.21}, "barrier_from_the_lower_hollow_meV_per_A2": {"r²SCAN+rVV10": 1.76, "LDA": 2.66}, "largest_shear_stress_out_of_the_lower_hollow_MPa": {"r²SCAN+rVV10": 432.0, "LDA": 676.0}}, "lone_wall_between_opposite_domains": {"model": "These are worked out from each method's sliding curve and the layer's stiffness, by the continuum Frenkel–Kontorova model of two flat sheets that share the strain, and not from a cell with a wall in it. A shear wall runs along the slip, and a tensile one across it. The width is the slip over its steepest gradient.", "layer's_C11_and_C12_N_per_m": {"r²SCAN+rVV10": [84.5, 20.0], "rev-vdW-DF2": [81.9, 18.7], "optB86b-vdW": [82.7, 18.8], "LDA": [89.2, 19.3]}, "shear_wall's_energy_eV_per_nm": {"r²SCAN+rVV10": 0.822, "optB86b-vdW": 0.898, "LDA": 1.04}, "shear_wall's_width_nm": {"r²SCAN+rVV10": 3.49, "optB86b-vdW": 3.13, "LDA": 2.89}, "tensile_wall's_energy_eV_per_nm": {"r²SCAN+rVV10": 1.33, "optB86b-vdW": 1.446, "LDA": 1.661}, "tensile_wall's_width_nm": {"r²SCAN+rVV10": 5.65, "optB86b-vdW": 5.04, "LDA": 4.62}}, "r²SCAN+rVV10_along_the_long_diagonal": {"shift_from_the_eclipsed_stacking_A": [0.0, 1.031, 2.062, 2.578, 3.093], "energy_meV_per_cell": [86.51, 55.56, 0.0, 11.13, 19.44], "spacing_A": [4.269, 3.973, 3.541, 3.625, 3.682], "potential's_step_mV": [0.0, -9.1, -57.2, -36.1, 0.0]}, "r²SCAN+rVV10_structure_in_the_first_hollow": {"cell_A": [[3.0931, -1.7858, 0.0], [3.0931, 1.7858, 0.0], [0.0, 0.0, 25.0]], "fractional_positions": {"Te": "0.0000 0.0000 0.2864; 0.0000 0.0000 0.4292; 0.3333 0.3333 0.5708; 0.3333 0.3333 0.7137", "Mo": "0.3333 0.3333 0.3577; 0.6667 0.6667 0.6422"}}, "run_times": ["r²SCAN+rVV10 relaxation in VASP, 8 runs (3 to 6 atoms): 38 to 223 s each on 8 vCPUs (AMD EPYC, Intel Xeon).", "r²SCAN+rVV10 relaxation in VASP, 4 runs (6 atoms): 249 to 441 s each on 16 vCPUs (AMD EPYC).", "r²SCAN+rVV10 single point and bands in VASP (6 atoms): 142 s on 16 vCPUs (AMD EPYC).", "r²SCAN+rVV10 single points in VASP (6 atoms): 436 s on 8 vCPUs (AMD EPYC).", "rev-vdW-DF2 relaxation in VASP, 10 runs (3 to 6 atoms): 24 to 330 s each on 8 vCPUs (AMD EPYC, Intel Xeon).", "rev-vdW-DF2 single point and bands in VASP (6 atoms): 101 s on 8 vCPUs (Intel Xeon).", "rev-vdW-DF2 single point and bands with spin–orbit coupling in VASP (6 atoms): 319 s on 16 vCPUs (AMD EPYC).", "rev-vdW-DF2 single points in VASP (6 atoms): 186 s on 8 vCPUs (AMD EPYC).", "optB86b-vdW relaxation in VASP, 10 runs (3 to 6 atoms): 26 to 356 s each on 8 vCPUs (AMD EPYC, Intel Xeon).", "optB86b-vdW single point and bands in VASP (6 atoms): 103 s on 8 vCPUs (AMD EPYC).", "optB86b-vdW single points in VASP (6 atoms): 321 s on 8 vCPUs (AMD EPYC).", "LDA relaxation in VASP, 10 runs (3 to 6 atoms): 16 to 218 s each on 8 vCPUs (AMD EPYC, Intel Xeon).", "LDA single point and bands in VASP (6 atoms): 67 s on 8 vCPUs (AMD EPYC).", "LDA single points in VASP (6 atoms): 150 s on 8 vCPUs (AMD EPYC).", "HSE06-D3(BJ) single point in VASP, 3 runs (6 atoms): 953 to 1,887 s each on 32 vCPUs (AMD EPYC, Intel Xeon).", "r²SCAN+rVV10 single points with spin in VASP (6 atoms): 453 s on 8 vCPUs (AMD EPYC).", "r²SCAN+rVV10 single points of the layers, together and alone, in VASP (6 atoms): 265 s on 8 vCPUs (AMD EPYC)."]}